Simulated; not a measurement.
{"formula": "CdIn2Te4", "space_group": "I-4", "property": "spin–orbit splittings at the band edges", "method": {"name": "r²SCAN with spin–orbit coupling", "program": "dft", "known_error": "In our tests on 11 semiconductors with no atom heavier than tellurium, r²SCAN's split-off energies were typically 5% under the measured ones (in Carrier and Wei, arXiv:cond-mat/0403409), while its gaps are usually too narrow, and its spin splittings have had only one test against measurement (Sakano et al., arXiv:1205.3005)."}, "notes": ["The bands, and so the gap, were made self-consistent with spin–orbit coupling, with no atom moved.", "The remaining notes are on the crystal's structure and ground state.", "The gap in r²SCAN+rVV10 is typically 20 to 30% too narrow, by our tests.", "With spin–orbit coupling a gap in r²SCAN+rVV10 is usually too narrow, so it needn't be nearer the real one than the gap without."], "values": {"r²SCAN_gap_without_the_coupling_eV": 1.37, "r²SCAN_gap_with_the_coupling_eV": 1.1, "valence_top_at": "Γ", "conduction_bottom_at": "Γ", "valence_split_off_energy_eV": 0.8, "valence_spin_splitting_meV": 0, "valence_spin_splitting_coefficient_α_eV_Å": 0.2, "conduction_spin_splitting_meV": 0, "conduction_spin_splitting_coefficient_α_eV_Å": 0.22}, "measured": ["The measured band gap is 1.27 eV, at an unstated temperature, by optical absorption, on a Bridgman-grown crystal, taken here to be of the form with space group I-4 (Grushka et al., Semiconductors, 2018).", "A measured gap includes the effects of vibrations and of spin–orbit coupling, which usually narrow it, and an optical one is lower again by the exciton's binding. Where the gap is indirect, a value that isn't said to be direct or indirect may be the lowest direct gap.", "Measured: band gap 1.15 eV (indirect).", "Measured: band gap 1.15 eV (293 K, indirect, unpolarized, optical absorption)."], "structure": {"cell": {"a": 6.292, "c": 12.475}, "sites": [["Cd", "2a", 0, 0, 0], ["In", "2b", 0, 0, 0.5], ["In", "2c", 0, 0.5, 0.25], ["Te", "8g", 0.2236, 0.2721, 0.6376]], "relaxed_in": "r²SCAN+rVV10", "starting_structure": "a measured one from the Crystallography Open Database"}, "ground_state": {"method": "r²SCAN+rVV10", "program": "dft", "energy_above_hull_meV_per_atom": 0, "magnetic_order": "none"}, "notes_on_the_results": {"notes": ["Without the coupling, the valence edge at Γ has three levels within 137 meV. With it, the second pair of levels there lies 101 meV lower than the first, and the third 861 meV lower. That fits one threefold level which the crystal field has split, with a split-off energy of 803 meV, though the levels' orbitals weren't examined.", "Without the coupling, the conduction edge isn't a threefold level that lies clear of the other bands, so it gets no split-off energy.", "Spins at the valence edge: the band's two branches lie within 1 meV of each other. Near Γ they part by 2αk, with a linear coefficient α of 0.20 eV Å across [0 0 1] and next to nothing along it. The two branches carry next to no spin.", "Spins at the conduction edge: the band's two branches lie within 1 meV of each other. Near Γ they part by 2αk, with a linear coefficient α of 0.22 eV Å across [0 0 1] and next to nothing along it. The spins turn the opposite way to k as k goes round the point, in Dresselhaus's pattern. Their component along any one axis makes up at most 50% of their squared length, with each direction of k weighted by its splitting squared. Rashba's pattern makes up 0% of the spins' squared length, with the same weights."]}, "run_times": {"this_property": ["r²SCAN single point, 2 runs (7 atoms): 8 s (36 k-points) and 15 s (144 k-points) on 4 vCPUs (Intel Xeon).", "r²SCAN single point with band energies, 2 runs (7 atoms, 36 k-points): 8 s (bands at 3 k-points) and 20 s (bands at 49 k-points) on 4 vCPUs (Intel Xeon).", "r²SCAN+SOC single point with band energies (7 atoms, 36 k-points, with a search for the band edges over many further k-points): 27 s on 16 vCPUs (Intel Xeon).", "Together these used 11 vCPU-minutes."]}}